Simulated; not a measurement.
{"formula": "CeOI", "space_group": "P4/nmm", "property": "band gap", "method": {"name": "HSE06, without phonons or spin–orbit coupling", "program": "dft", "known_error": "We have no test on such magnets, and in our tests on 44 magnetic insulators of 3d metals HSE06 missed the measured gap by 0.7 eV on average."}, "notes": ["Spin–orbit coupling, which is left out, splits a partly filled f shell, and may change this gap markedly.", "The remaining notes are on the crystal's structure and ground state.", "r²SCAN leaves the 4f electron of trivalent Ce at the Fermi level, which can make an insulator a metal. A partly filled 4f shell has several states in r²SCAN, and a calculation can end in one that is up to 0.1 eV per atom above the lowest.", "r²SCAN+rVV10 can choose the wrong magnetic order, or give one to a crystal that really has none."], "caution": "The crystal's structure or ground state is in some doubt; see the notes after the results.", "structure": {"origin_choice": 2, "cell": {"a": 4.108, "c": 9.112}, "sites": [["Ce", "2c", 0.25, 0.25, 0.1283], ["O", "2a", 0.75, 0.25, 0], ["I", "2c", 0.25, 0.25, 0.6682]], "relaxed_in": "r²SCAN+rVV10", "starting_structure": "a calculated one from the Open Quantum Materials Database"}, "values": {"band_gap_eV": 3.27, "gap_type": "direct", "valence_top_at": "Γ", "conduction_bottom_at": "Γ", "least_direct_gap_eV": 3.27, "band_gap_with_spin_orbit_eV": null}, "ground_state": {"method": "r²SCAN+rVV10", "program": "dft", "energy_above_hull_meV_per_atom": 0, "band_gap_eV": 0.54, "band_gap_with_spin_orbit_eV": 0.52, "magnetic_order": "ferromagnetic", "kind_of_order_is_decided_in_this_method": false}, "notes_on_the_results": {"notes": ["Both edges belong to the majority spin.", "HSE06 was started in more than one way, since it can stay in whichever state of an open shell it begins with.", "The run that is given began from a filling of the orbitals that a search in PBEsol+U had found, with a U on the d or f orbitals in its semilocal first stage alone.", "It ends 29 meV per atom below the state that HSE06 reaches from r²SCAN+rVV10's moments alone, on the same structure.", "HSE06 with spin–orbit coupling isn't set up here for magnets. The change that the coupling makes in r²SCAN+rVV10 would leave a gap of 3.25 eV, but what it does to this partly filled shell there needn't hold in HSE06.", "The remaining notes are on the crystal's structure and ground state.", "The magnetic order is undecided, since no other order was obtained on this structure.", "A distortion to a lower symmetry strains the crystal by up to 0.2% and shifts atoms by up to 0.02 Å, which is averaged out in the structure that is given."]}, "run_times": {"this_property": ["HSE06 single point with band energies, 2 runs (6 atoms, 60 k-points, bands at 10 k-points, spin-polarised): 2.2 to 5.0 min each on 16 vCPUs (Intel Xeon).", "PBEsol+U single point (6 atoms, 18 k-points, spin-polarised): 9 s on 4 vCPUs (Intel Xeon).", "PBEsol+U single point (6 atoms, 18 k-points, spin-polarised): 7 s on 16 vCPUs (Intel Xeon).", "PBEsol+U search for the lowest filling of the orbitals (6 atoms, 18 k-points, spin-polarised, light settings): 46 s on 4 vCPUs (Intel Xeon).", "Together these used 2.0 vCPU-hours."]}}